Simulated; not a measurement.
{"formula": "La2RhPdAu", "space_group": "P2_1/m", "property": "relaxed structure and formation energy", "method": {"name": "r²SCAN", "program": "dft", "known_error": "On alloys and other crystals with few anions or none in our tests, it missed measured formation enthalpies by 0.05 eV per atom and volumes by 1.5% on average. Its competing phases and elements may have used any of our builds. Put on one zero, their energies agreed within 0.13 meV per atom in nine of ten, but about one magnetic run in fifty ended in another state."}, "notes": ["DFT took every step of the relaxation. No distortion of lower symmetry was looked for, except any that an order of spins or orbitals brings, so the crystal may be unstable against one.", "The values with spin–orbit coupling rest on a further run, with no atom moved. All the others leave it out.", "The hull is built from a list of measured and predicted phases of these elements, in the same method. Most of those were relaxed by a learned potential and then loosely by DFT, which in a few left the potential's cell as it was.", "In our tests the cohesive energies of 22 transition metals missed by 0.4 eV per atom on average, and a compound carries its elements' errors in proportion.", "The states at the Fermi level are averaged over about 0.1 eV.", "A label such as La1 counts that element's sites, in the structure's order.", "Our list of phases has no other structure of this formula, so none was compared."], "caution": "Some of these results are doubtful; see the notes after them.", "structure": {"cell": {"a": 7.502, "b": 4.363, "c": 8.113, "beta": 112.42}, "sites": [["La", "2e", 0.1791, 0.25, 0.3676], ["La", "2e", 0.2692, 0.25, 0.9536], ["Rh", "2e", 0.8814, 0.25, 0.8978], ["Pd", "2e", 0.5097, 0.25, 0.7238], ["Au", "2e", 0.7295, 0.25, 0.3275]], "relaxed_in": "r²SCAN", "before_relaxation": {"source": "a calculated one from the Alexandria database", "space_group": "P2_1/m", "cell": {"a": 7.662, "b": 4.368, "c": 8.119, "beta": 112.9}, "sites": [["La", "2e", 0.1742, 0.25, 0.3657], ["La", "2e", 0.2752, 0.25, 0.9591], ["Rh", "2e", 0.8811, 0.25, 0.8973], ["Pd", "2e", 0.5089, 0.25, 0.7258], ["Au", "2e", 0.7353, 0.25, 0.3275]]}}, "values": {"formation_energy_eV_per_atom": -0.76, "energy_above_hull_meV_per_atom": 103, "cohesive_energy_eV_per_atom": 4.92, "band_gap_eV": 0.0, "states_at_fermi_level_per_eV_per_atom": 0.71, "unenhanced_sommerfeld_coefficient_mJ_per_K2_per_mol_of_atoms": 1.67, "density_g_per_cm3": 9.26, "volume_Å3_per_atom": 24.55, "magnetic_order": "none", "formation_energy_with_spin_orbit_eV_per_atom": -0.76, "band_gap_with_spin_orbit_eV": 0.0, "states_at_fermi_level_with_spin_orbit_per_eV_per_atom": 0.7, "dimensions_of_bonding": 3, "is_polar": false, "nearest_neighbours_Å": {"Rh–Pd": 2.6, "Pd–Au": 2.75, "La–Rh": 2.77}, "neighbours": {"La1": "2 Rh at 2.98 Å, 3 Pd (1 at 3.01 and 2 at 3.48 Å), 3 Au (2 at 3.17 and 1 at 3.26 Å) and 3 La (1 at 3.67 and 2 at 4.02 Å) [1 more Rh at 3.61 Å]", "La2": "3 Rh (1 at 2.77 and 2 at 2.92 Å), 3 Pd (1 at 3.05 and 2 at 3.32 Å), 2 Au at 3.16 Å and 5 La (1 at 3.67, 2 at 3.91 and 2 at 4.02 Å) [1 more Au at 3.62 Å]", "Rh": "1 Pd at 2.60 Å, 5 La (1 at 2.77, 2 at 2.92 and 2 at 2.98 Å) and 2 Rh at 2.90 Å", "Pd": "1 Rh at 2.60 Å, 2 Au at 2.75 Å and 6 La at 3.01 to 3.48 Å", "Au": "2 Pd at 2.75 Å (105° apart) and 5 La (2 at 3.16, 2 at 3.17 and 1 at 3.26 Å)"}, "lowest_mixture_of_other_formulas": [{"formula": "LaPdAu", "space_group": "P-62m", "share_of_atoms": 0.6, "formation_energy_eV_per_atom": -0.896, "structure_is_by_analogy": true}, {"formula": "LaRh", "space_group": "P6_3/mmc", "share_of_atoms": 0.4, "formation_energy_eV_per_atom": -0.812, "structure_is_from": "Alexandria"}], "energy_above_that_mixture_meV_per_atom": 103, "lower_form_from_a_second_start": {"space_group": "P2_1/m", "cell": {"a": 7.308, "b": 4.396, "c": 7.726, "beta": 107.71}, "sites": [["La", "2e", 0.1475, 0.25, 0.3559], ["La", "2e", 0.2832, 0.25, 0.9467], ["Rh", "2e", 0.887, 0.25, 0.9099], ["Pd", "2e", 0.5463, 0.25, 0.6457], ["Au", "2e", 0.6864, 0.25, 0.3345]]}}, "notes_on_the_results": {"notes": ["Started from a learned potential's guess instead, DFT relaxes the crystal into another form, with space group P2_1/m and 23.64 Å³ per atom, which is 9 meV per atom lower, and which the energy above the hull doesn't count.", "Neighbours in that form: La1 has 3 Rh (2 at 2.97 and 1 at 3.39 Å), 3 Pd (1 at 3.09 and 2 at 3.14 Å), 3 Au (2 at 3.20 and 1 at 3.32 Å) and 3 La (1 at 3.59 and 2 at 3.97 Å). La2 has 3 Rh (1 at 2.82 and 2 at 2.91 Å), 3 Au (2 at 3.15 and 1 at 3.51 Å), 3 Pd (1 at 3.44 and 2 at 3.73 Å) and 5 La (1 at 3.59, 2 at 3.74 and 2 at 3.97 Å). Rh has 1 Pd at 2.70 Å, 6 La (5 at 2.82 to 2.97 and 1 at 3.39 Å) and 2 Rh at 2.85 Å. Pd has 1 Rh at 2.70 Å, 3 Au (2 at 2.81 and 1 at 2.89 Å), 2 Pd at 3.07 Å and 4 La (1 at 3.09, 2 at 3.14 and 1 at 3.44 Å). Au has 3 Pd (2 at 2.81 and 1 at 2.89 Å) and 6 La at 3.15 to 3.51 Å. The shortest Rh–Au distance is 3.98 Å.", "The other values and the later notes are of the crystal, and not of that form.", "The formation energy is relative to double hcp La, fcc Rh, fcc Pd (ferromagnetic in r²SCAN, unlike the real metal; the moments lower that metal by about 10 meV per Pd atom) and fcc Au.", "No lower state came from starting with parallel or opposed spins."]}, "run_times": {"relaxation_and_ground_state": ["The learned potential PET-MAD, first guess at the structure, which DFT may not use (10 atoms): 17 s on 4 vCPUs (AMD EPYC).", "r²SCAN single point, 5 runs (10 atoms): from 22 s to 51 s (both of those: 48 k-points, spin-polarised) on 4 vCPUs (Intel Xeon), summing to 2.5 min.", "r²SCAN single point, 18 runs: from 7 s (10 atoms, 140 k-points, spin-polarised, light settings) to 31 s (20 atoms, 64 k-points, spin-polarised, light settings) on 16 vCPUs, summing to 5.2 min.", "r²SCAN relaxation, 3 runs (10 atoms): from 9 s (54 k-points, 5 steps) to 20 s (168 k-points, 7 steps) on 16 vCPUs (AMD EPYC), summing to 46 s.", "r²SCAN single point with band energies (10 atoms, 180 k-points, bands at 270 k-points): 19 s on 16 vCPUs (AMD EPYC).", "r²SCAN single point with density of states (10 atoms, 80 k-points, 640-point k-mesh for the density of states): 27 s on 16 vCPUs (Intel Xeon).", "r²SCAN+SOC single point with density of states (10 atoms, 80 k-points, 640-point k-mesh for the density of states): 41 s on 16 vCPUs (AMD EPYC).", "Together these used 2.2 vCPU-hours."]}}